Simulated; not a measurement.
{"formula": "LaSi2P6", "space_group": "Cmc2_1", "property": "point defect", "of": {"defect": "C on P's site", "site": ["P", "4a", 0, 0.1554, 0.7239]}, "method": {"name": "HSE06 supercell at one k-point, with the atoms held where r²SCAN left them after a search in PBEsol, and corrected for its size", "program": "VASP 6.6.1, with our DFT code for the band gap and the permittivities, and pydefect 0.10.1 for the correction", "known_error": "Only two deep acceptors' levels were checked, which were 0.06 and 0.13 eV deeper than measured."}, "notes": ["Charges from +1 to −1 were calculated, in a supercell of 72 atoms whose images lie 10.2 Å apart. There, at one mean-value k-point, away from Γ, VASP relaxed eleven defect structures with PBEsol, and then, with r²SCAN, the best at each charge that the defect held. A relaxation stops, often at its first step in the second functional, once it is predicted to gain under 4 meV more in the first or 8 meV in the second, and that gain is counted. One that runs out of steps may have up to 50 meV left. The size correction (after Kumagai and Oba) uses a static permittivity of 13.4 to 15.2 by axis. Of three sites it is on the one that is lowest at a charge of −1, by 0.13 and 1.07 eV in PBEsol. Its other charges were started only there, and on another site its levels may differ. Of the 16 sites that P has, only three were calculated.", "Only the nearest neighbours are listed, so longer bonds may be left out."], "caution": "Some of these results are doubtful; see the notes after them.", "values": {"host_band_gap_eV": 1.46, "stable_charges": [0, -1], "transition_levels": [{"charges": "0/-1", "above_valence_band_eV": 0.39, "below_conduction_band_eV": 1.07}]}, "structure": {"cell": {"a": 10.183, "b": 28.373, "c": 10.474}, "sites": [["La", "4a", 0, 0.0413, 0], ["La", "4a", 0, 0.234, 0.4611], ["La", "4a", 0, 0.31, 0.9804], ["La", "4a", 0, 0.4187, 0.575], ["Si", "8b", 0.1608, 0.0807, 0.3981], ["Si", "8b", 0.1707, 0.4336, 0.2164], ["Si", "8b", 0.1712, 0.1785, 0.1899], ["Si", "8b", 0.1772, 0.1649, 0.8569], ["P", "4a", 0, 0.0429, 0.2981], ["P", "4a", 0, 0.0774, 0.7182], ["P", "4a", 0, 0.1554, 0.7239], ["P", "4a", 0, 0.2267, 0.1732], ["P", "4a", 0, 0.3173, 0.6979], ["P", "4a", 0, 0.3455, 0.3666], ["P", "4a", 0, 0.4257, 0.9362], ["P", "4a", 0, 0.4683, 0.113], ["P", "8b", 0.1537, 0.0478, 0.5964], ["P", "8b", 0.1553, 0.3547, 0.223], ["P", "8b", 0.1604, 0.458, 0.8238], ["P", "8b", 0.1653, 0.2669, 0.6898], ["P", "8b", 0.1995, 0.4707, 0.4014], ["P", "8b", 0.2035, 0.156, 0.3953], ["P", "8b", 0.2053, 0.1233, 0.0386], ["P", "8b", 0.2063, 0.2415, 0.8851]], "relaxed_in": "r²SCAN", "starting_structure": "a calculated one from the Materials Project"}, "ground_state": {"method": "r²SCAN", "program": "our DFT code", "energy_above_hull_meV_per_atom": 0, "magnetic_order": "none"}, "notes_on_the_results": {"notes": ["VASP then ran HSE06 on three of the defect's structures and on the perfect cell, with the atoms held. Those are the states that were stable in r²SCAN or might become so, and the hybrid hasn't tested any other charge. The valence-band top is the perfect cell's highest level, moved by r²SCAN's step from its k-point to the true top, and the gap of 1.5 eV is HSE06's by our DFT code.", "As the Fermi level rises through the gap, the defect's charge goes from 0 to −1. (0/−1) lies 0.39 eV above the valence-band top and 1.07 eV below the conduction-band bottom. No positive state was found to be stable in the gap (though the crossing (+1/0) lies only 0.03 eV inside the valence band).", "Counting from the valence-band top, the study from r²SCAN's energies, in the same gap, has (0/−1) at 0.43 eV.", "At a charge of −1, it has 1 P at 1.77 Å and 2 Si at 1.86 Å, where P had 1 P at 2.21 Å and 2 Si at 2.30 Å, and lies 0.7 Å off the site. At a charge of 0, with one unpaired electron and 54% of the atoms' spin on one C, it has 1 P at 1.77 Å and 2 Si at 1.90 Å, where P had 1 P at 2.21 Å and 2 Si at 2.30 Å, and lies 0.8 Å off the site.", "Much of the conduction-band bottom lies on La, whose 4f levels r²SCAN misplaces, so the defect's levels are less sure than usual.", "The remaining notes are on the crystal's structure and ground state.", "At its size, the gap in r²SCAN is typically 20 to 40% too narrow, by our tests, and can be under half the real one."]}, "run_times": {"this_property": ["Our DFT code, r²SCAN single point (72 atoms, 15 k-points): 26 s on 16 vCPUs (AMD EPYC).", "Our DFT code, HSE06 single point with band energies (72 atoms, 6 k-points, bands at 3 k-points): 45 min on 32 vCPUs (AMD EPYC).", "Our DFT code, r²SCAN single point with band energies (72 atoms, 15 k-points, bands at 4 k-points): 34 s on 16 vCPUs (AMD EPYC).", "Our DFT code, r²SCAN DFPT Γ-point phonons, permittivity and Born charges with their ground state (72 atoms, 3×3×3 k-mesh, further k-points of its own for the field's response): 34 min on 16 vCPUs (AMD EPYC).", "pydefect, finite-size charge corrections, 13 runs: 2 to 3 s each on 4 vCPUs, summing to 30 s.", "Its runs, timed or not, include those on the perfect crystal, and the semilocal search for the defect's structures."]}}